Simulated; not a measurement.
{"formula": "RbAgNpTe3", "space_group": "Cmcm", "property": "Bader charges", "method": {"name": "r²SCAN+rVV10, with Bader's analysis of the density", "program": "our DFT code", "known_error": "In our tests on over 100 crystals, our DFT code's and VASP's mean charges of an element differed by 0.01 e in the median, and by about 0.3 e at most, in perchlorates, where our DFT code's match a calculation with all the electrons."}, "notes": ["Sites are numbered by element in the order of the structure's list, and are given only where an element's atoms differ by 0.05 e or more.", "A Bader charge is not an oxidation state: in a salt it's usually smaller, and in an alloy it also counts how the atoms share the space.", "Our own script averages the atoms' charges, and gives any maximum of the density on a bond between two like atoms of a non-metal or metalloid to those atoms.", "The values leave out spin–orbit coupling.", "The remaining notes are on the crystal's structure and ground state.", "A partly filled 5f shell has several states in r²SCAN, and a calculation can end in one that is up to 0.1 eV per atom above the lowest, with another gap and another ranking of the magnetic orders.", "The ground state's moments on neptunium are the spins alone, without the orbital moments that spin–orbit coupling brings. The real moments on neptunium, and their order, may be quite different, or they may vanish.", "With moments on an open 5f shell, the gap in r²SCAN+rVV10 was typically one to two thirds of HSE06's in our tests, both without spin–orbit coupling, which may narrow them.", "r²SCAN+rVV10 can choose the wrong magnetic order, or give one to a crystal that really has none."], "caution": "The crystal's structure or ground state is in some doubt; see the notes after the results.", "structure": {"cell": {"a": 4.463, "b": 15.742, "c": 11.515}, "sites": [["Rb", "4c", 0, 0.2488, 0.25], ["Ag", "4c", 0, 0.5391, 0.25], ["Np", "4a", 0, 0, 0], ["Te", "4c", 0, 0.9319, 0.25], ["Te", "8f", 0, 0.3689, 0.5454]], "relaxed_in": "r²SCAN+rVV10", "starting_structure": "a calculated one from the Open Quantum Materials Database"}, "values": {"mean_charges_e": {"Rb": 0.8, "Ag": 0.01, "Np": 1.71, "Te": -0.84}, "charges_of_unlike_sites_e": {"Te1": -0.78, "Te2": -0.87}, "mean_basin_volumes_Å3": {"Rb": 28.5, "Ag": 22.6, "Np": 22.1, "Te": 43.0}}, "ground_state": {"method": "r²SCAN+rVV10", "program": "our DFT code", "energy_above_hull_meV_per_atom": 1, "magnetic_order": "antiferromagnetic"}, "notes_on_the_results": {"notes": ["The remaining notes are on the crystal's structure and ground state.", "The ground state's band edges weren't searched for again with spin–orbit coupling, so its gap with that may be too wide."]}, "run_times": {"this_property": ["Our DFT code, r²SCAN+rVV10 single point with Bader charges (24 atoms, 60 k-points, spin-polarised): 4.2 min on 16 vCPUs (Intel Xeon)."]}}